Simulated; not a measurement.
{"formula": "RbK2AsO4", "space_group": "I-42m", "property": "spin–orbit splittings at the band edges", "method": {"name": "r²SCAN with spin–orbit coupling", "program": "dft", "known_error": "In our tests on 11 semiconductors with no atom heavier than tellurium, r²SCAN's split-off energies were typically 5% under the measured ones (in Carrier and Wei, arXiv:cond-mat/0403409), while its gaps are usually too narrow, and its spin splittings have had only one test against measurement (Sakano et al., arXiv:1205.3005)."}, "notes": ["The bands, and so the gap, were made self-consistent with spin–orbit coupling, with no atom moved.", "Coordinates of k are in the reciprocal axes of the conventional cell.", "The remaining notes are on the crystal's structure and ground state.", "The gap in r²SCAN is typically 20 to 30% too narrow, by our tests."], "caution": "The crystal's structure or ground state is in some doubt; see the notes after the results.", "values": {"r²SCAN_gap_without_the_coupling_eV": 4.09, "r²SCAN_gap_with_the_coupling_eV": 4.09, "valence_top_at": "zone-boundary point k = (0.5, 0.5, 0)", "conduction_bottom_at": "Γ", "valence_spin_splitting_meV": 0, "valence_spin_splitting_coefficient_α_eV_Å": "under 0.05", "conduction_spin_splitting_meV": 0, "conduction_spin_splitting_coefficient_α_eV_Å": "under 0.05"}, "structure": {"cell": {"a": 6.432, "c": 7.44}, "sites": [["Rb", "2a", 0, 0, 0], ["K", "4d", 0, 0.5, 0.25], ["As", "2b", 0, 0, 0.5], ["O", "8i", 0.1542, 0.1542, 0.3708]], "relaxed_in": "r²SCAN", "starting_structure": "a calculated one, made by putting other elements into a structure from the Materials Project or the Crystallography Open Database and relaxing it with the learned potential PET-OMat"}, "ground_state": {"method": "r²SCAN", "program": "dft", "energy_above_hull_meV_per_atom": 36, "magnetic_order": "none"}, "notes_on_the_results": {"notes": ["Without the coupling, the valence edge at the zone-boundary point k = (0.5, 0.5, 0) has three levels within 222 meV. With it, the second pair of levels there lies 171 meV lower than the first, and the third 223 meV lower. The closest fit to one threefold level has a split-off energy of 15 meV. That doesn't count as a value, since unrelated levels can fit so small an energy by chance.", "Without the coupling, the conduction edge isn't a threefold level that lies clear of the other bands, so it gets no split-off energy.", "Spins at the valence edge: the band's two branches lie within 1 meV of each other. Near the zone-boundary point k = (0.5, 0.5, 0) they have no splitting that is linear in k, or one with a coefficient under 0.05 eV Å.", "Spins at the conduction edge: the band's two branches lie within 1 meV of each other. Near Γ they have no splitting that is linear in k, or one with a coefficient under 0.05 eV Å.", "The remaining notes are on the crystal's structure and ground state.", "The crystal's relaxation moved far from the starting structure."]}, "run_times": {"this_property": ["r²SCAN+SOC single point with band energies (8 atoms, 75 k-points, with a search for the band edges over many further k-points): 10 s on 16 vCPUs (Intel Xeon)."]}}